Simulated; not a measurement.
{"formula": "TbCrO3", "space_group": "Pnma", "property": "infrared spectrum", "method": {"name": "r²SCAN+U (U = 1 eV on Cr), from the harmonic vibrations at Γ and the Born charges, with those charges from Berry phases, and with the electronic permittivity in HSE06", "program": "our DFT code", "known_error": "In our tests of r²SCAN on 200 measured infrared and Raman lines of 41 crystals, half of the frequencies were within 1.6% and nine in ten within 7%, soft ones worst, but no intensity was compared with a measurement; none of those tests used our PAW files with 4f in the core or was on a magnet."}, "notes": ["By symmetry, the optical modes are 7Ag + 5B1g + 7B2g + 5B3g, seen in Raman spectra alone; 9B1u + 7B2u + 9B3u, seen in infrared spectra alone; and 8Au, seen in neither.", "Only a few kinds of bond are examined in naming a mode's motion, so it may also stretch others.", "The lines are at their harmonic, transverse frequencies. Stability away from Γ wasn't calculated. Intensities are areas, averaged over directions and for a mole of the formula as it's written. A relative one has the largest as 100, and is null where symmetry forbids the line. Brackets give the direction of the field that is absorbed. Only the main shares of the kinetic energy are given.", "The remaining notes are on the crystal's structure and ground state.", "Tb is calculated as trivalent, with its 4f electrons held in the core, so their moment and levels are left out. Its PAW file is pslibrary's, regenerated with an added f projector that was set by agreement with VASP.", "Tb's filled 4f level can really lie above the anions' bands, and narrow the gap greatly.", "In our tests on oxides, the gap in r²SCAN with a U missed measured ones by 0.5 eV on average, and was about as often too wide as too narrow.", "r²SCAN+U can choose the wrong magnetic order, or give one to a crystal that really has none."], "caution": "Some of these results are doubtful; see the notes after them.", "structure": {"cell": {"a": 5.535, "b": 7.563, "c": 5.259}, "sites": [["Tb", "4c", 0.0659, 0.25, 0.4825], ["Cr", "4a", 0, 0, 0], ["O", "4c", 0.4669, 0.25, 0.6031], ["O", "8d", 0.1996, 0.553, 0.6953]], "relaxed_in": "r²SCAN+U (U = 1 eV on Cr)", "starting_structure": "a calculated one from the Materials Project"}, "values": {"infrared_active_lines": 25, "strongest_line_cm-1": 404, "its_intensity_km_per_mol": 674, "total_intensity_km_per_mol": 4426, "highest_polar_longitudinal_frequency_cm-1": 722, "lines": [{"frequency_cm-1": 92, "symmetry": "Au", "relative_intensity": null, "raman_active": false, "kinetic_energy": "Tb 87%"}, {"frequency_cm-1": 111, "symmetry": "B2g", "relative_intensity": null, "raman_active": true, "kinetic_energy": "Tb 97%"}, {"frequency_cm-1": 113, "symmetry": "Ag", "relative_intensity": null, "raman_active": true, "kinetic_energy": "Tb 97%"}, {"frequency_cm-1": 124, "symmetry": "B3u (∥ a)", "relative_intensity": 0, "raman_active": false, "kinetic_energy": "Tb 87%"}, {"frequency_cm-1": 134, "symmetry": "B3g", "relative_intensity": null, "raman_active": true, "kinetic_energy": "Tb 97%"}, {"frequency_cm-1": 136, "symmetry": "B1u (∥ c)", "relative_intensity": 0, "raman_active": false, "kinetic_energy": "Tb 87%"}, {"frequency_cm-1": 141, "symmetry": "Ag", "relative_intensity": null, "raman_active": true, "kinetic_energy": "Tb 91%"}, {"frequency_cm-1": 152, "symmetry": "B1g", "relative_intensity": null, "raman_active": true, "kinetic_energy": "Tb 86%"}, {"frequency_cm-1": 165, "symmetry": "B2g", "relative_intensity": null, "raman_active": true, "kinetic_energy": "Tb 99%"}, {"frequency_cm-1": 179, "symmetry": "B2u (∥ b)", "relative_intensity": 31, "raman_active": false, "kinetic_energy": "O 41%, Tb 32%, Cr 26%"}, {"frequency_cm-1": 184, "symmetry": "B1u (∥ c)", "relative_intensity": 33, "raman_active": false, "kinetic_energy": "Tb 36%, O 33%, Cr 32%"}, {"frequency_cm-1": 189, "symmetry": "Au", "relative_intensity": null, "raman_active": false, "kinetic_energy": "Cr 48%, O 41%"}, {"frequency_cm-1": 206, "symmetry": "B2u (∥ b)", "relative_intensity": 0, "raman_active": false, "kinetic_energy": "Cr 70%, O 27%"}, {"frequency_cm-1": 210, "symmetry": "B3u (∥ a)", "relative_intensity": 22, "raman_active": false, "kinetic_energy": "Cr 40%, Tb 38%, O 22%"}, {"frequency_cm-1": 253, "symmetry": "B1g", "relative_intensity": null, "raman_active": true, "kinetic_energy": "O 93%"}, {"frequency_cm-1": 258, "symmetry": "Au", "relative_intensity": null, "raman_active": false, "kinetic_energy": "Cr 84%, O 16%"}, {"frequency_cm-1": 269, "symmetry": "Ag", "relative_intensity": null, "raman_active": true, "kinetic_energy": "O 91%"}, {"frequency_cm-1": 288, "symmetry": "B3u (∥ a)", "relative_intensity": 4, "raman_active": false, "kinetic_energy": "Cr 59%, O 41%"}, {"frequency_cm-1": 305, "symmetry": "Au", "relative_intensity": null, "raman_active": false, "kinetic_energy": "O 77%, Cr 23%"}, {"frequency_cm-1": 312, "symmetry": "B2g", "relative_intensity": null, "raman_active": true, "kinetic_energy": "O 99%"}, {"frequency_cm-1": 322, "symmetry": "B3u (∥ a)", "relative_intensity": 1, "raman_active": false, "kinetic_energy": "O 57%, Cr 36%"}, {"frequency_cm-1": 327, "symmetry": "B3g", "relative_intensity": null, "raman_active": true, "kinetic_energy": "O 97%"}, {"frequency_cm-1": 328, "symmetry": "B1u (∥ c)", "relative_intensity": 5, "raman_active": false, "kinetic_energy": "Cr 64%, O 28%"}, {"frequency_cm-1": 335, "symmetry": "B1u (∥ c)", "relative_intensity": 18, "raman_active": false, "kinetic_energy": "O 78%, Cr 21%"}, {"frequency_cm-1": 339, "symmetry": "Ag", "relative_intensity": null, "raman_active": true, "kinetic_energy": "O 100%"}, {"frequency_cm-1": 356, "symmetry": "B2u (∥ b)", "relative_intensity": 29, "raman_active": false, "kinetic_energy": "Cr 60%, O 40%"}, {"frequency_cm-1": 368, "symmetry": "B2u (∥ b)", "relative_intensity": 2, "raman_active": false, "kinetic_energy": "Cr 80%, O 18%"}, {"frequency_cm-1": 372, "symmetry": "Au", "relative_intensity": null, "raman_active": false, "kinetic_energy": "Cr 93%"}, {"frequency_cm-1": 376, "symmetry": "B1u (∥ c)", "relative_intensity": 8, "raman_active": false, "kinetic_energy": "Cr 61%, O 36%"}, {"frequency_cm-1": 377, "symmetry": "B3u (∥ a)", "relative_intensity": 1, "raman_active": false, "kinetic_energy": "O 56%, Cr 40%"}, {"frequency_cm-1": 380, "symmetry": "B2g", "relative_intensity": null, "raman_active": true, "kinetic_energy": "O 98%"}, {"frequency_cm-1": 400, "symmetry": "B1g", "relative_intensity": null, "raman_active": true, "kinetic_energy": "O 94%"}, {"frequency_cm-1": 404, "symmetry": "B3u (∥ a)", "relative_intensity": 100, "raman_active": false, "kinetic_energy": "O 56%, Cr 43%"}, {"frequency_cm-1": 413, "symmetry": "Ag", "relative_intensity": null, "raman_active": true, "kinetic_energy": "O 98%"}, {"frequency_cm-1": 422, "symmetry": "B1u (∥ c)", "relative_intensity": 15, "raman_active": false, "kinetic_energy": "Cr 61%, O 38%", "motion": "stretches Cr–O"}, {"frequency_cm-1": 429, "symmetry": "Au", "relative_intensity": null, "raman_active": false, "kinetic_energy": "O 77%, Cr 22%"}, {"frequency_cm-1": 448, "symmetry": "B2u (∥ b)", "relative_intensity": 68, "raman_active": false, "kinetic_energy": "O 78%, Cr 21%"}, {"frequency_cm-1": 466, "symmetry": "B1u (∥ c)", "relative_intensity": 97, "raman_active": false, "kinetic_energy": "O 75%, Cr 24%", "motion": "stretches Cr–O"}, {"frequency_cm-1": 477, "symmetry": "B3g", "relative_intensity": null, "raman_active": true, "kinetic_energy": "O 100%"}, {"frequency_cm-1": 485, "symmetry": "B3u (∥ a)", "relative_intensity": 38, "raman_active": false, "kinetic_energy": "O 78%, Cr 21%", "motion": "stretches Cr–O"}, {"frequency_cm-1": 487, "symmetry": "Ag", "relative_intensity": null, "raman_active": true, "kinetic_energy": "O 100%"}, {"frequency_cm-1": 491, "symmetry": "B2g", "relative_intensity": null, "raman_active": true, "kinetic_energy": "O 99%"}, {"frequency_cm-1": 518, "symmetry": "B1u (∥ c)", "relative_intensity": 1, "raman_active": false, "kinetic_energy": "O 97%"}, {"frequency_cm-1": 527, "symmetry": "B2u (∥ b)", "relative_intensity": 0, "raman_active": false, "kinetic_energy": "O 88%", "motion": "stretches Cr–O"}, {"frequency_cm-1": 539, "symmetry": "Au", "relative_intensity": null, "raman_active": false, "kinetic_energy": "O 87%", "motion": "stretches Cr–O"}, {"frequency_cm-1": 540, "symmetry": "B2g", "relative_intensity": null, "raman_active": true, "kinetic_energy": "O 100%"}, {"frequency_cm-1": 543, "symmetry": "B3u (∥ a)", "relative_intensity": 56, "raman_active": false, "kinetic_energy": "O 92%", "motion": "stretches Cr–O"}, {"frequency_cm-1": 558, "symmetry": "Au", "relative_intensity": null, "raman_active": false, "kinetic_energy": "O 86%", "motion": "stretches Cr–O"}, {"frequency_cm-1": 560, "symmetry": "B1g", "relative_intensity": null, "raman_active": true, "kinetic_energy": "O 100%", "motion": "stretches Cr–O"}, {"frequency_cm-1": 564, "symmetry": "B2u (∥ b)", "relative_intensity": 77, "raman_active": false, "kinetic_energy": "O 89%", "motion": "stretches Cr–O"}, {"frequency_cm-1": 565, "symmetry": "B3u (∥ a)", "relative_intensity": 9, "raman_active": false, "kinetic_energy": "O 75%, Cr 24%"}, {"frequency_cm-1": 566, "symmetry": "B1u (∥ c)", "relative_intensity": 40, "raman_active": false, "kinetic_energy": "O 94%", "motion": "stretches Cr–O"}, {"frequency_cm-1": 567, "symmetry": "Ag", "relative_intensity": null, "raman_active": true, "kinetic_energy": "O 100%", "motion": "stretches Cr–O"}, {"frequency_cm-1": 572, "symmetry": "B3g", "relative_intensity": null, "raman_active": true, "kinetic_energy": "O 100%", "motion": "stretches Cr–O"}, {"frequency_cm-1": 679, "symmetry": "B1g", "relative_intensity": null, "raman_active": true, "kinetic_energy": "O 99%", "motion": "stretches Cr–O"}, {"frequency_cm-1": 687, "symmetry": "B2g", "relative_intensity": null, "raman_active": true, "kinetic_energy": "O 100%", "motion": "stretches Cr–O"}, {"frequency_cm-1": 709, "symmetry": "B3g", "relative_intensity": null, "raman_active": true, "kinetic_energy": "O 100%", "motion": "stretches Cr–O"}]}, "ground_state": {"method": "r²SCAN+U", "program": "our DFT code", "energy_above_hull_meV_per_atom": 0, "magnetic_order_without_4f_moments": "antiferromagnetic"}, "notes_on_the_results": {"notes": ["The field's k-mesh was a little too coarse. So HSE06's response is corrected by half of the change that PBEsol+U shows from that mesh to a converged one, since HSE06's electronic permittivity changed by about that share in our tests. Uncorrected, the mean electronic permittivity is 4.63. In our tests HSE06's electronic permittivity was 5% below the measured one in MnO, and 7 to 25% below PBEsol+U's in four oxides.", "The second strongest line, at 466 cm⁻¹, is 97% as strong as the strongest, so a small error could make them change places.", "The Born charges, as means over directions and each element's atoms, are 3.95 for Tb, 3.38 for Cr and −2.44 for O. A line's dipole needn't follow from the mean Born charges, since their principal values run from −3.33 to −1.68 for O."]}, "run_times": {"this_property": ["Our DFT code, r²SCAN+U finite-difference Γ-point phonons with their ground state (20 atoms, 54 k-points, spin-polarised): 9.9 min on 16 vCPUs (AMD EPYC).", "Our DFT code, r²SCAN+U single point with Berry-phase polarisation (20 atoms, 60 k-points, spin-polarised): 25 s on 4 vCPUs (AMD EPYC).", "Our DFT code, r²SCAN+U single point with Berry-phase polarisation, 17 runs (20 atoms, 60 k-points, spin-polarised): 11 to 20 s each on 16 vCPUs (AMD EPYC), summing to 4.6 min.", "Our DFT code, HSE06 single point (20 atoms, 18 k-points, spin-polarised): 97 s on 16 vCPUs (AMD EPYC).", "Our DFT code, HSE06 DFPT permittivity and Born charges with their ground state (20 atoms, 18 k-points, spin-polarised): 14 min on 16 vCPUs (AMD EPYC).", "Our DFT code, PBEsol+U single point (20 atoms, 54 k-points, spin-polarised): 34 s on 4 vCPUs (AMD EPYC).", "Our DFT code, PBEsol+U single point (20 atoms, 200 k-points, spin-polarised): 13 s on 16 vCPUs (AMD EPYC).", "Our DFT code, PBEsol+U single point with band energies, 2 runs (20 atoms, 200 k-points, spin-polarised): 24 s (bands at 51 k-points) and 32 s (bands at 101 k-points) on 16 vCPUs (AMD EPYC).", "Our DFT code, PBEsol+U DFPT permittivity and Born charges with their ground state, 2 runs (20 atoms, spin-polarised): 51 s (18 k-points) and 5.2 min (72 k-points, 288-point k-mesh for the field's response in a reduced basis) on 16 vCPUs (AMD EPYC).", "Together these used 10 vCPU-hours."]}}